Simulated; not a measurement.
{"fragment": "NiI", "formula": "NiI", "face": "NiSi₂(111)", "about": "Part of a network of reactions for the thermal atomic layer deposition of NiSi2 on itself. The slab was cut from the crystal at rev-vdW-DF2's lattice (a = 5.437 Å), and is 10.9 Å thick, with its lowest 50% of atoms held and Si outermost. In rev-vdW-DF2 it had the lowest surface energy of 18 endings of 9 low-index faces that aren't polar, each in its smallest cell, at chemical potentials midway between those of the film's equilibria with its two neighbouring solids. In rev-vdW-DF2's tests of this slab with Cl, CO and an adatom, a finer k-mesh than the energies' moved an energy of adsorption by up to 0.02 eV (2.5%), a wider cell (where the site was the same) by 0.009 eV (1.1%), and more held layers by 0.01 eV (1.2%), where the percentages are of those energies' mean size.", "method": "Plane-wave PAW DFT. rev-vdW-DF2 made the structures and vibrations, from starts that learned potentials proposed, and r²SCAN+rVV10, optB88-vdW and RPBE are single points on those structures. optB88-vdW is close kin to rev-vdW-DF2, so their agreement shows little, and RPBE has no dispersion, so it binds large fragments too weakly. A star marks what is adsorbed. Each fragment is alone in its cell on a clean face, where a film that grows is crowded and rough. Energies are electronic, with no zero-point energy unless they say so. The slab is Ni36Si72, with its lowest 54 atoms held, in a cell of 1.15 nm² by 27.5 Å, with a dipole correction. Its k-mesh is 2×2 shifted for structures and 3×3 shifted for energies, which are extrapolated from a Gaussian smearing of 0.2 eV. Each energy had a search for lower electronic states. rev-vdW-DF2's also tested for a magnet, and the other methods have spin only where it found one. Free molecules and solids were relaxed in rev-vdW-DF2 too, in cells and meshes of their own, and each method has one cutoff for them and the slab. Atoms count as bonded within 1.22 times the sum of their covalent radii plus 0.1 Å, and hollows of different stacking aren't told apart. Wavenumbers are with the slab held still, so by the reduced mass the stretch of a bond to one of its atoms is too low, by up to about half where that atom is much the lighter.", "search": "The learned potential PET-MAD relaxed 40 starts, which were made by docking it at random sites. It then tried 16 changes to the lowest. Another learned potential relaxed 48 more starts. DFT relaxed 2 of the proposed structures.", "known_errors": ["Against 9 binding energies of H, O and small molecules on Ru, Rh and Ir, derived from measurements, the mean absolute error was 0.33 eV (29% of the mean size) in rev-vdW-DF2, 0.49 (43%) in r²SCAN+rVV10, 0.33 (29%) in optB88-vdW and 0.29 (25%) in RPBE. In rev-vdW-DF2, all of them were too strong. RPBE's error is mostly that of NH₃ and two alkanes, which it binds too weakly or not at all. In rev-vdW-DF2, 7 differences between them of over 0.2 eV (0.61 on average) were 25% off, and 100% had the right sign. So rev-vdW-DF2 missed our pass mark (0.2 eV and 25%, with differences under 50% off and 85% right in sign). Trends between faces are barely tested. No measured case had a halogen, a precursor or a large ligand, or was on Mo or a compound.", "In all 26 whole reactions that were checked against tabulated enthalpies (of metal halides, carbonyls and RuO₄), all four methods put the way from the gaseous precursor to the film too far uphill, by a mean 1.6 to 1.9 eV a molecule (47% to 57% of the mean size). Their spread doesn't show this error, and how it's shared among the steps is unknown.", "A random 75 early fragments were searched again, about three times as hard and from another seed. In rev-vdW-DF2 that found a state over 0.1 eV lower (3% of a mean formation energy) in 6 of them, by at most 0.8 eV. The larger ones among them had had about 50 to 65 starts on PET-MAD, where later ones have 112."], "formation_energy_eV": {"reaction": "Ni(solid) + HI(g) → NiI* + 0.5 H2(g)", "rev-vdW-DF2": -1.73, "r²SCAN+rVV10": -1.8, "optB88-vdW": -1.73, "RPBE": -1.47, "range": "0.33 eV, 20% of their mean size (0.07 eV without RPBE)", "signs": "agree"}, "in_rev-vdW-DF2": {"bonded": "Ni to 3 Ni and 4 Si; I to 1 Si", "bonds_to_the_slab_Å": {"Ni1–Si(s)": [2.23, 2.3, 2.3, 2.35], "Ni1–Ni(s)": [2.56, 2.64, 2.65], "I2–Si(s)": [2.69]}, "own_bonds_Å": {"Ni1–I2": 2.63}, "bader_charge_e": -0.52, "bader_charges_e": {"Ni1": -0.2, "I2": -0.31}, "work_function_eV": {"clean": 4.74, "with_it": 4.86}, "d_band_centre_of_the_bonded_atoms_when_clean_eV": -2.67, "largest_move_of_a_slab_atom_Å": 0.17, "poses_and_their_eV_above_it_on_the_structures_mesh": [["Ni to 3 Ni and 4 Si; I to 1 Si", 0.0], ["Ni to 1 Ni and 3 Si", 0.71]], "structure_Å": "Ni1 0.00 0.00 0.63; I2 -0.01 -1.62 2.70; Si(s) 0.00 -0.05 -1.61; Ni(s) -1.92 -1.16 -0.77; Ni(s) 1.93 -1.16 -0.77; Ni(s) 0.00 2.17 -0.73; Si(s) 1.96 1.08 0.09; Si(s) 0.00 -2.29 0.09; Si(s) -1.95 1.08 0.09"}, "run_times": ["a search for a fragment's poses with the learned potential PET-MAD (110 atoms): 193 s on 16 vCPUs (AMD EPYC).", "relaxations with a learned potential, and not DFT (110 atoms): 5 s on one shared H100.", "rev-vdW-DF2 relaxation of a slab, 3 runs (108 to 110 atoms): 33 to 145 s each on 16 vCPUs (AMD EPYC, Intel Xeon).", "rev-vdW-DF2 single point on a slab, with a search for lower electronic states, 3 runs (108 to 110 atoms): 26 to 305 s each on 16 vCPUs (AMD EPYC).", "r²SCAN+rVV10 single point on a slab, with a search for lower electronic states, 2 runs (108 to 110 atoms): 128 to 270 s each on 16 vCPUs (AMD EPYC, Intel Xeon).", "optB88-vdW single point on a slab, with a search for lower electronic states, 2 runs (108 to 110 atoms): 47 to 200 s each on 16 vCPUs (AMD EPYC, Intel Xeon).", "RPBE single point on a slab, with a search for lower electronic states, 2 runs (108 to 110 atoms): 45 to 79 s each on 16 vCPUs (AMD EPYC, Intel Xeon).", "rev-vdW-DF2 force constants of an adsorbate by finite differences in the DFT code (110 atoms): 539 s on 16 vCPUs (Intel Xeon)."]}